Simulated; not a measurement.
{"formula": "Rh7Ir5", "space_group": "Cmmm", "property": "orbital make-up of the electronic states", "method": {"name": "r²SCAN, with Löwdin's projections of the states", "program": "our DFT code", "known_error": "In our tests on 61 crystals, our DFT code and VASP agreed within 0.05 eV on a centre and 1 point on a share nine times in ten, but another choice of orbitals often changes a share by 10 to 60% of itself, and typically moves a centre by 0.1 eV, or by 0.3 for an early metal's d and 0.7 for a metal's p."}, "notes": ["Our DFT code projects the states on free atoms' orbitals, made orthogonal by Löwdin's method, and our own script averages over energy, so counts and shares are approximate.", "A shell's centre is the mean energy of the middle 80% of its filled states, over all its element's atoms, and its marks are the means around their 10% and 90% points. Its count includes its share of the bonds, so a formally empty shell has one too.", "Energies are from the Fermi level, and states are counted down to −12 eV. A shell may have gaps between its marks, so its centre is a mean and needn't be a level. Weight in a distant band can pull a mark far out, and the centre too.", "Densities of states are of both spins, and are converged to about 5%, except beside narrow peaks and in dips. Those at the Fermi level are averaged over about 0.1 eV, so beside a steep edge they take in its tail.", "The rest of the states lies in shells that aren't named, such as most elements' outer s, or in no orbital, as between the atoms. Most metals' empty p shells aren't projected on, so their neighbours' counts and shares take in part of that weight.", "These states are calculated without spin–orbit coupling, which would split Ir 5d."], "values": {"filled_shells": {"Rh 4d": {"electrons_per_atom": 8.1, "centre_eV": -3.26, "lower_mark_eV": -6.0, "upper_mark_eV": -0.8}, "Ir 5d": {"electrons_per_atom": 7.8, "centre_eV": -3.82, "lower_mark_eV": -6.4, "upper_mark_eV": -0.9}}, "states_at_the_fermi_level_per_eV_per_atom": 1.1, "mean_states_per_eV_per_atom_in_ranges_from_the_fermi_level": {"−1.5 to 0 eV": 1.09, "−0.3 to 0 eV": 1.0, "0 to 0.3 eV": 1.21, "0 to 1.5 eV": 1.08}, "shares_at_the_fermi_level_percent": {"Rh 4d": 58, "Ir 5d": 38, "the rest": 5}, "states_at_the_fermi_level_per_eV_per_atom_of_its_element": {"Rh 4d": 1.09, "Ir 5d": 0.99}}, "structure": {"cell": {"a": 5.397, "b": 16.198, "c": 3.819}, "sites": [["Rh", "2a", 0, 0, 0], ["Rh", "4i", 0, 0.1679, 0], ["Rh", "8q", 0.2485, 0.4171, 0.5], ["Ir", "2b", 0.5, 0, 0], ["Ir", "4f", 0.25, 0.25, 0.5], ["Ir", "4i", 0, 0.3341, 0]], "relaxed_in": "r²SCAN", "starting_structure": "a calculated one from the Alexandria database"}, "ground_state": {"method": "r²SCAN", "program": "our DFT code", "energy_above_hull_meV_per_atom": 4, "magnetic_order": "none"}, "notes_on_the_results": {"notes": ["Within 1.5 eV of the Fermi level the density of states, per eV and atom and averaged over about 0.1 eV, is highest (1.54) at +0.55 eV. Within 1.5 eV of the Fermi level it is lowest (0.28) at the upper end of that range."]}, "run_times": {"this_property": ["Our DFT code, r²SCAN single point with density of states (12 atoms, 441 k-points, 2,873-point k-mesh for the density of states): 37 s on 16 vCPUs (AMD EPYC)."]}}